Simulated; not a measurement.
{"material": "amorphous SiO₂/largely crystalline HfO₂ with an oxide layer of 75% La and 25% Lu", "family": "dipole layers between amorphous silica and largely crystalline hafnia", "design": {"dopant": "Lu", "codopant": "La", "share": 75}, "added_cations_1e14_per_cm2": {"La": 5.44, "Lu": 1.81}, "method": "Learned potentials made this structure. NEP89 quenched the two films, and PET-MAD relaxed them, and then, with every mass set to 25 u, melted the middle of the stack at 5000 K, held it at 3200 K for 4.5 ps, cooled it to 1400 K in 9 ps and then to 100 K, and relaxed it. r²SCAN at 500 eV (PAW, Γ point, dipole correction) then relaxed it for up to 12 steps, towards 0.12 eV/Å. Atoms tagged 0 stayed where the potentials put them, and those tagged 2 moved as one body. The undoped stacks' and crystalline oxides' values were calculated beforehand in the DFT code, with the same PAW files. A threshold shift is the vacuum step of a blank, which is the same stack with a layer of HfO₂, less this stack's.", "check_against_measurements": "This method missed its check: for six elements, differences between mean shifts were 0.32 V off, where 0.25 was allowed and predicting no change gives 0.44. That supports a large change's direction, and not its size. The other quantities are unchecked. No measured shift was compared for Lu.", "limits": "There is no silicon channel, gate metal or fixed charge, and the layer was put at the interface by hand. The potentials have no explicit long-range electrostatics. PET-MAD's energies favour large dipoles more than r²SCAN's do, so it probably exaggerates differences between layers. The slab's free faces can set its gap. The melt's height is fixed by an assumed volume for each oxide, which the added thickness mostly repeats.", "note": "This is one small glass. Its step scatters from glass to glass by 0.6 to 1.2 V, depending on the layer, so only the mean of many is a prediction. A state's shares are as the DFT code divides it among the atoms, and another division would give other shares.", "zero_of_the_shifts": "The blank only adds HfO₂ to HfO₂, which should shift nothing, yet its vacuum step lies 0.26 ± 0.05 V from that of the stack with no layer, for an unknown cause. So the zero of these shifts is unsure by about that much, and those from the blank were mostly more negative than the measured ones.", "threshold_shift_of_all_cells_V": {"mean": -0.518, "standard_error": 0.065, "cells": 128, "mean_from_the_stack_with_no_layer": -0.254}, "r2SCAN": {"vacuum_step_hafnia_less_silica_eV": -1.274, "slab_gap_eV": 4.254, "highest_filled_state_shares": {"O": 0.93, "Si": 0.01, "Hf": 0.03, "La": 0.01, "Lu": 0.02}, "lowest_empty_state_shares": {"O": 0.44, "Si": 0.0, "Hf": 0.39, "La": 0.16, "Lu": 0.0}, "threshold_shift_V": -0.401, "largest_force_left_eV_per_angstrom": 0.081, "dopants": {"La": {"effective_coordination_number": 5.36, "oxygen_bond_angstrom": 2.429, "share_of_its_oxygens_on_Si": 0.44, "share_of_its_oxygens_on_Hf": 0.59}, "Lu": {"effective_coordination_number": 5.74, "oxygen_bond_angstrom": 2.23, "share_of_its_oxygens_on_Si": 0.55, "share_of_its_oxygens_on_Hf": 0.45}}, "Si_O_Si_bridges": 41, "oxygens_on_one_Si": 14, "O_O_bonds": 0}, "structure_from_the_learned_potentials": {"cell_angstrom": [10.5, 10.5, 29.0], "elements": "O O O Si O O O Si Si Si O O O O Si O O O O O O O O O O Si Si O O O Si Si O Si O O Si O O O Si Si Si O Si O O Si O O O O O O O O Si O Si O O Si Si O Si O Si Si O Si O O O Hf O O Hf O O Hf O O O Hf O O Hf Hf Hf O O Hf Hf O O O Hf Hf O O O O O O O Hf O Hf Hf Hf O O O O O O O Hf O O Hf O O Hf O Hf O O O Hf Hf O Hf O O O O O O O O Hf Hf O O La O Lu O O La O O La O O Lu La O O O La La O", "tags": "10011101101011011000001010011010111000100000101001110010001011000011011122122111111212222111221121222212211112121222111122112111111121211222212111111111111111111111", "positions_angstrom": [[9.81, 9.891, 11.906], [8.244, 7.063, 5.018], [1.873, 1.411, 6.837], [1.92, 4.392, 10.588], [1.626, 4.27, 12.224], [1.981, 5.926, 10.013], [1.326, 9.439, 7.106], [7.829, 6.246, 10.938], [9.998, 2.734, 9.455], [7.905, 9.722, 8.313], [8.516, 1.396, 13.056], [9.821, 8.393, 6.296], [4.766, 5.212, 12.05], [10.487, 3.287, 14.153], [4.308, 3.884, 6.226], [3.256, 0.308, 11.86], [5.763, 3.488, 10.027], [9.495, 9.501, 8.643], [7.973, 9.884, 5.102], [5.726, 4.216, 5.503], [7.394, 2.097, 5.37], [3.8, 10.243, 7.331], [0.538, 1.672, 12.237], [7.485, 3.846, 7.419], [7.668, 6.003, 9.315], [7.238, 3.66, 5.807], [0.405, 1.994, 6.586], [0.921, 3.311, 9.947], [7.306, 4.868, 11.732], [1.698, 5.361, 7.573], [2.989, 0.605, 13.446], [2.68, 9.256, 7.954], [3.357, 3.784, 10.323], [3.21, 9.431, 10.937], [9.279, 1.663, 10.428], [7.784, 0.582, 7.432], [1.443, 4.853, 6.042], [3.001, 4.612, 5.532], [5.711, 2.92, 12.668], [8.394, 4.509, 5.028], [8.338, 4.94, 8.277], [3.43, 1.327, 7.227], [1.965, 6.646, 8.512], [0.536, 7.417, 8.569], [6.277, 8.996, 10.917], [4.382, 4.26, 7.83], [9.148, 4.079, 9.356], [0.031, 8.687, 7.699], [7.431, 8.528, 7.275], [2.435, 9.691, 9.505], [4.351, 0.567, 14.315], [6.477, 9.895, 12.203], [0.649, 3.451, 5.95], [0.347, 5.81, 5.239], [7.034, 9.686, 9.637], [4.195, 2.248, 6.139], [9.213, 5.822, 5.554], [9.158, 5.789, 7.181], [5.844, 4.11, 11.56], [9.852, 1.128, 5.706], [2.733, 4.918, 18.748], [1.102, 2.925, 13.07], [8.248, 0.815, 5.879], [3.086, 7.684, 7.893], [8.273, 8.459, 5.859], [10.147, 2.132, 7.982], [1.602, 5.944, 15.581], [4.379, 3.337, 9.179], [3.798, 1.894, 8.699], [9.583, 0.967, 11.884], [2.397, 8.312, 11.732], [4.697, 8.943, 10.536], [9.332, 1.129, 21.706], [5.408, 9.966, 22.407], [6.558, 4.407, 18.127], [4.134, 2.823, 23.605], [5.607, 6.286, 22.094], [6.154, 4.544, 15.187], [5.475, 9.91, 20.265], [4.441, 3.87, 19.028], [10.017, 8.241, 18.243], [0.44, 3.003, 20.055], [8.343, 0.565, 17.901], [3.028, 7.849, 23.351], [9.236, 6.48, 11.694], [1.24, 4.499, 21.912], [5.501, 2.753, 22.064], [7.962, 1.086, 23.243], [0.57, 6.495, 21.894], [9.71, 7.933, 21.24], [7.193, 8.223, 17.985], [3.968, 0.218, 19.168], [2.788, 4.502, 23.214], [3.589, 9.804, 23.8], [9.039, 4.023, 21.435], [8.257, 2.537, 19.363], [0.169, 2.697, 22.171], [1.211, 9.528, 18.084], [6.207, 8.234, 22.896], [7.056, 6.074, 23.592], [3.994, 4.406, 21.569], [6.522, 4.472, 21.687], [5.764, 2.637, 19.987], [8.922, 9.607, 23.205], [1.333, 8.444, 22.442], [10.067, 1.731, 18.763], [5.552, 8.74, 15.845], [6.969, 9.887, 16.666], [7.733, 4.378, 19.859], [8.183, 7.708, 22.766], [4.513, 3.344, 17.017], [9.33, 2.756, 23.724], [2.684, 9.119, 19.518], [1.657, 2.832, 23.777], [1.758, 6.258, 23.655], [1.312, 0.84, 22.236], [5.725, 0.5, 18.016], [8.459, 7.872, 19.504], [8.195, 9.673, 20.278], [7.395, 6.85, 20.986], [10.419, 9.936, 21.643], [4.061, 7.876, 21.693], [0.316, 0.041, 19.705], [6.559, 3.117, 16.474], [6.345, 0.143, 23.982], [9.802, 7.675, 16.284], [5.035, 5.946, 19.766], [1.184, 8.598, 16.308], [1.36, 6.56, 20.024], [3.332, 7.037, 19.514], [7.061, 0.718, 19.587], [2.958, 6.768, 15.11], [8.094, 4.4, 23.09], [0.39, 3.247, 17.581], [6.625, 1.025, 21.678], [3.814, 7.473, 17.696], [3.045, 10.391, 17.311], [6.855, 2.839, 23.573], [9.486, 6.132, 23.102], [4.011, 1.027, 21.728], [4.213, 6.114, 23.613], [0.696, 4.845, 18.8], [2.887, 1.222, 23.375], [3.282, 2.099, 18.986], [0.526, 0.743, 17.186], [9.433, 1.276, 15.295], [8.452, 3.292, 15.93], [6.291, 1.012, 13.372], [6.889, 1.175, 15.518], [2.11, 4.412, 15.379], [5.866, 6.63, 16.888], [6.835, 7.497, 11.185], [2.505, 2.244, 13.692], [2.41, 2.3, 16.67], [9.178, 5.612, 19.174], [0.79, 6.016, 17.039], [3.3, 8.938, 15.639], [4.056, 4.493, 13.985], [8.267, 6.447, 15.867], [8.75, 9.335, 15.701], [0.295, 6.53, 14.652], [0.366, 8.018, 12.437], [8.673, 4.92, 14.252], [1.978, 10.098, 14.184]]}, "structure_after_r2SCAN": {"cell_angstrom": [10.5, 10.5, 29.0], "elements": "O O O Si O O O Si Si Si O O O O Si O O O O O O O O O O Si Si O O O Si Si O Si O O Si O O O Si Si Si O Si O O Si O O O O O O O O Si O Si O O Si Si O Si O Si Si O Si O O O Hf O O Hf O O Hf O O O Hf O O Hf Hf Hf O O Hf Hf O O O Hf Hf O O O O O O O Hf O Hf Hf Hf O O O O O O O Hf O O Hf O O Hf O Hf O O O Hf Hf O Hf O O O O O O O O Hf Hf O O La O Lu O O La O O La O O Lu La O O O La La O", "tags": "10011101101011011000001010011010111000100000101001110010001011000011011122122111111212222111221121222212211112121222111122112111111121211222212111111111111111111111", "positions_angstrom": [[9.756, 10.03, 11.878], [8.244, 7.063, 5.018], [1.873, 1.411, 6.837], [1.949, 4.415, 10.532], [1.632, 4.389, 12.151], [2.03, 5.951, 9.996], [1.326, 9.439, 7.106], [7.833, 6.332, 10.895], [10.019, 2.776, 9.428], [7.905, 9.722, 8.313], [8.417, 1.569, 12.943], [9.821, 8.393, 6.296], [4.808, 5.41, 11.783], [10.456, 3.528, 14.059], [4.308, 3.884, 6.226], [3.245, 0.47, 11.718], [5.802, 3.507, 9.977], [9.495, 9.501, 8.643], [7.973, 9.884, 5.102], [5.726, 4.216, 5.503], [7.394, 2.097, 5.37], [3.8, 10.243, 7.331], [0.465, 1.829, 12.222], [7.485, 3.846, 7.419], [7.672, 6.041, 9.284], [7.238, 3.66, 5.807], [0.405, 1.994, 6.586], [0.959, 3.33, 9.894], [7.332, 4.94, 11.684], [1.698, 5.361, 7.573], [2.91, 0.757, 13.298], [2.68, 9.256, 7.954], [3.379, 3.773, 10.32], [3.249, 9.531, 10.887], [9.25, 1.728, 10.37], [7.784, 0.582, 7.432], [1.443, 4.853, 6.042], [3.001, 4.612, 5.532], [5.607, 3.117, 12.632], [8.394, 4.509, 5.028], [8.338, 4.94, 8.277], [3.43, 1.327, 7.227], [1.965, 6.646, 8.512], [0.536, 7.417, 8.569], [6.282, 9.074, 10.909], [4.382, 4.26, 7.83], [9.191, 4.135, 9.352], [0.031, 8.687, 7.699], [7.431, 8.528, 7.275], [2.402, 9.718, 9.489], [4.258, 0.624, 14.188], [6.44, 9.945, 12.218], [0.649, 3.451, 5.95], [0.347, 5.81, 5.239], [7.08, 9.75, 9.657], [4.195, 2.248, 6.139], [9.213, 5.822, 5.554], [9.158, 5.789, 7.181], [5.851, 4.224, 11.468], [9.852, 1.128, 5.706], [2.748, 5.336, 18.542], [1.075, 3.089, 13.016], [8.248, 0.815, 5.879], [3.086, 7.684, 7.893], [8.273, 8.459, 5.859], [10.147, 2.132, 7.982], [1.587, 6.274, 15.39], [4.396, 3.331, 9.169], [3.798, 1.894, 8.699], [9.526, 1.099, 11.844], [2.536, 8.39, 11.741], [4.728, 9.08, 10.436], [9.346, 1.566, 21.484], [5.423, 10.402, 22.185], [6.553, 4.763, 17.899], [4.149, 3.26, 23.383], [5.622, 6.723, 21.872], [6.154, 4.963, 14.973], [5.484, 10.338, 20.052], [4.441, 4.264, 18.785], [10.008, 8.651, 18.048], [0.452, 3.408, 19.849], [8.337, 1.011, 17.69], [3.042, 8.285, 23.129], [9.224, 6.601, 11.675], [1.254, 4.936, 21.69], [5.516, 3.19, 21.842], [7.976, 1.523, 23.021], [0.585, 6.932, 21.672], [9.725, 8.375, 21.024], [7.166, 8.631, 17.823], [3.966, 0.63, 18.977], [2.802, 4.938, 22.992], [3.603, 10.24, 23.578], [9.056, 4.472, 21.215], [8.275, 2.969, 19.191], [0.184, 3.134, 21.949], [1.219, 9.92, 17.882], [6.222, 8.671, 22.674], [7.071, 6.51, 23.37], [4.008, 4.843, 21.347], [6.537, 4.908, 21.466], [5.744, 3.031, 19.764], [8.936, 10.044, 22.983], [1.348, 8.88, 22.22], [10.069, 2.142, 18.557], [5.591, 9.071, 15.638], [6.925, 10.241, 16.497], [7.75, 4.817, 19.637], [8.197, 8.144, 22.544], [4.48, 3.752, 16.773], [9.345, 3.193, 23.502], [2.701, 9.514, 19.312], [1.671, 3.268, 23.555], [1.773, 6.694, 23.434], [1.326, 1.277, 22.014], [5.715, 0.905, 17.811], [8.464, 8.325, 19.316], [8.197, 10.117, 20.077], [7.412, 7.271, 20.768], [10.434, 10.373, 21.421], [4.076, 8.313, 21.471], [0.329, 0.451, 19.493], [6.506, 3.486, 16.234], [6.36, 0.58, 23.76], [9.806, 8.068, 16.11], [5.062, 6.363, 19.492], [1.2, 8.934, 16.149], [1.366, 6.98, 19.805], [3.344, 7.431, 19.261], [7.06, 1.173, 19.364], [2.946, 7.081, 14.911], [8.108, 4.836, 22.868], [0.403, 3.63, 17.385], [6.639, 1.461, 21.456], [3.812, 7.888, 17.447], [3.044, 10.781, 17.112], [6.87, 3.275, 23.351], [9.501, 6.569, 22.88], [4.026, 1.463, 21.507], [4.227, 6.551, 23.392], [0.71, 5.23, 18.614], [2.902, 1.659, 23.153], [3.268, 2.507, 18.762], [0.515, 1.114, 16.974], [9.363, 1.601, 15.182], [8.403, 3.652, 15.784], [6.206, 1.178, 13.256], [6.807, 1.529, 15.342], [2.074, 4.745, 15.139], [5.917, 6.978, 16.711], [6.814, 7.562, 11.154], [2.461, 2.386, 13.628], [2.392, 2.659, 16.448], [9.204, 6.018, 18.955], [0.809, 6.368, 16.849], [3.326, 9.261, 15.473], [4.034, 4.998, 13.778], [8.28, 6.828, 15.719], [8.722, 9.706, 15.554], [0.284, 6.862, 14.473], [0.424, 8.218, 12.322], [8.687, 5.264, 14.099], [1.87, 10.231, 13.95]]}, "run_times": ["melt and quench of 2 cells with the learned potential PET-MAD, 64 runs (164 atoms): 2,238 to 6,788 s each on 4 vCPUs (AMD EPYC, Intel Xeon).", "r²SCAN relaxation, 128 runs (164 atoms): 142 to 1,430 s each on 16 vCPUs (AMD EPYC, Intel Xeon).", "HSE06 single point, 4 runs (164 atoms): 454 to 847 s each on 16 vCPUs (AMD EPYC, Intel Xeon)."]}